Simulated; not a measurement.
{"formula": "Ba8InSn2", "space_group": "C2/m", "property": "electric field gradients and quadrupole couplings", "method": {"name": "r²SCAN", "program": "dft", "known_error": "These runs use the DFT code's usual PAW data, as the ground state did."}, "notes": ["The gradients are for atoms at rest. Vzz is the tensor's principal value of largest size. A coupling is the size of eQVzz/h, for the isotope's tabulated quadrupole moment Q (Stone, IAEA, INDC(NDS)-0833, 2021). A site's number counts its element's sites in the structure's order.", "Spin–orbit coupling is left out, which can move the gradients at and beside In and Sn. In our tests it moved some heavy elements' by next to nothing, and Bi's in Bi₂Se₃ by over half.", "The gradients are those of the magnetic state, whose order, uneven filling of the orbitals or slight distortion can give a site a gradient or an asymmetry that the structure's symmetry forbids. Where it makes a site's atoms differ, the largest is given. An NQR line leaves out the hyperfine field of that order, which would split it."], "caution": "Some of these results are doubtful; see the notes after them.", "values": {"sites": {"Ba1": {"Vzz_1e21_V_per_m2": -5.76, "asymmetry": 0.91, "isotope": "137Ba", "quadrupole_coupling_size_MHz": 32.9, "highest_NQR_line_MHz": 18.6}, "Ba2": {"Vzz_1e21_V_per_m2": -4.54, "asymmetry": 0.56, "isotope": "137Ba", "quadrupole_coupling_size_MHz": 25.9, "highest_NQR_line_MHz": 13.6}, "Ba3": {"Vzz_1e21_V_per_m2": 1.62, "asymmetry": 0.79, "isotope": "137Ba", "quadrupole_coupling_size_MHz": 9.23, "highest_NQR_line_MHz": 5.08}, "Ba4": {"Vzz_1e21_V_per_m2": 4.98, "asymmetry": 0.21, "isotope": "137Ba", "quadrupole_coupling_size_MHz": 28.4, "highest_NQR_line_MHz": 14.3}, "In": {"Vzz_1e21_V_per_m2": 3.39, "asymmetry": 0.42, "Vzz_axis": "towards a neighbouring Ba", "isotope": "115In", "quadrupole_coupling_size_MHz": 63.2, "highest_NQR_line_MHz": 10.4}, "Sn": {"Vzz_1e21_V_per_m2": -3.96, "asymmetry": 0.6}}}, "structure": {"cell": {"a": 21.767, "b": 5.974, "c": 8.241, "beta": 104.16}, "sites": [["Ba", "4i", 0.0936, 0, 0.4446], ["Ba", "4i", 0.1629, 0, 0.9537], ["Ba", "4i", 0.2931, 0, 0.6923], ["Ba", "4i", 0.4671, 0, 0.2065], ["In", "2a", 0, 0, 0], ["Sn", "4i", 0.307, 0, 0.2802]], "relaxed_in": "r²SCAN", "starting_structure": "a calculated one from the Alexandria database"}, "ground_state": {"method": "r²SCAN", "program": "dft", "energy_above_hull_meV_per_atom": null, "magnetic_order": "antiferromagnetic"}, "notes_on_the_results": {"notes": ["By Löwdin's projections in the DFT code, In's p orbital along the axis of Vzz holds 0.81 electrons, and the two across it 0.82 each on average. These counts move charge from anions to cations, so they compare only between sites with like neighbours, and to about 0.03 electron. In our tests an imbalance of under 0.2 electron followed the gradient poorly.", "At Ba1, Ba2, Ba3, Ba4 and Sn, a coarser mesh of k-points may change the gradient by up to a quarter, or by 0.04 × 10²¹ V/m² where it is small.", "Where the asymmetry is near 1, Vzz's sign and axis say little.", "The remaining notes are on the crystal's structure and ground state.", "DFT often gives a metal weak moments that the real one lacks, so this one's may not be real.", "We don't give the energy above the hull, which is in doubt."]}, "run_times": {"this_property": ["r²SCAN single point with electric field gradients (22 atoms, 192 k-points, spin-polarised): 2.6 min on 16 vCPUs (Intel Xeon).", "r²SCAN single point with electric field gradients on a coarser k-mesh as a check (22 atoms, 100 k-points, spin-polarised): 61 s on 16 vCPUs (Intel Xeon).", "r²SCAN single point (22 atoms, 100 k-points, spin-polarised): 8.4 min on 32 vCPUs (Intel Xeon).", "r²SCAN single point (22 atoms, 100 k-points, spin-polarised): 4.7 min on 16 vCPUs (AMD EPYC).", "Together these used 6.7 vCPU-hours."]}}